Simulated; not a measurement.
{"formula": "SnS2", "space_group": "Fd-3m", "property": "point defect", "of": {"defect": "Co on Sn's site"}, "method": {"name": "r²SCAN supercell at one k-point, searched from several starting structures in PBEsol, corrected for its size, and set against HSE06's band edges", "program": "VASP 6.6.1, with our DFT code for the band edges and the permittivity, and pydefect 0.10.1 for the correction", "known_error": "Twenty-nine levels of Ti to Cu, nearly all in tetrahedral semiconductors, were 0.2 eV from measured ones on average, but both in gaps of over 3.5 eV were 0.8 too high; formation energies were 0.5 eV off for Schottky and Frenkel pairs, nearly all in halides, and a like calculation of neutral oxygen vacancies was 0.8 eV off."}, "notes": ["Where Co has a partly filled d or f shell, its levels are less sure, since r²SCAN misplaces such a shell.", "Only the nearest neighbours are listed, so longer bonds may be left out.", "The remaining notes are on the crystal's structure and ground state.", "The gap in r²SCAN is typically 20 to 30% too narrow, by our tests."], "caution": "Some of these results are doubtful; see the notes after them.", "structure": {"origin_choice": 2, "cell": {"a": 10.44}, "sites": [["Sn", "16c", 0, 0, 0], ["S", "32e", 0.2469, 0.2469, 0.2469]], "relaxed_in": "r²SCAN", "starting_structure": "a calculated one from the Materials Project"}, "values": {"host_band_gap_eV": 2.08, "stable_charges": [2, 0, -1], "further_charges_may_be_stable": true, "transition_levels": [{"charges": "+2/0", "above_valence_band_eV": 0.4, "below_conduction_band_eV": 1.68}, {"charges": "0/-1", "above_valence_band_eV": 0.86, "below_conduction_band_eV": 1.22}], "formation_energy_with_fermi_level_at_valence_band_top_eV": {"+3": 0.51, "+2": 0.36, "+1": 0.76, "0": 1.16, "-1": 2.02}, "formation_energy_with_fermi_level_in_mid_gap_eV": 0.98, "growth_for_these_energies": {"favours_the_defect": "most", "chemical_potentials_from_elements_at_0_K_eV": {"Co": -1.02, "Sn": -1.11}, "in_equilibrium_with": ["solid CoS₂ from the Materials Project"]}, "unpaired_electrons": {"+2": 1, "0": 1, "-1": 0}, "capture_of_a_carrier": {"charge_before": 0, "captures": "electron", "zero_phonon_line_eV": 1.22, "relaxation_energy_eV": 0.24, "mean_phonon_energy_meV": 30, "huang_rhys_factor": 8.3, "classical_barrier_to_nonradiative_capture_eV": 0.97, "emission_peak_if_radiative_eV": 0.97, "emission_width_at_300_K_eV": 0.28}}, "ground_state": {"method": "r²SCAN", "program": "our DFT code", "energy_above_hull_meV_per_atom": 0, "magnetic_order": "none"}, "notes_on_the_results": {"notes": ["Charges from +3 to −3 were calculated, in a supercell of 48 atoms whose images lie 10.4 Å apart. There, at one mean-value k-point, away from Γ, VASP relaxed 32 defect structures with PBEsol, and then, with r²SCAN, the best at each charge that the defect held. A relaxation stops, often at its first step in the second functional, once it is predicted to gain under 4 meV more in the first or 8 meV in the second, and that gain is counted. One that runs out of steps may have up to 50 meV left. The size correction (after Kumagai and Oba) uses a static permittivity of 12.6.", "Aligned by the mean electrostatic potential, HSE06's valence-band top lies 0.36 eV below r²SCAN's, and its conduction-band bottom 0.18 eV above r²SCAN's, whose gap is 1.54 eV with the supercell's settings. These values leave out spin–orbit coupling, which hardly changes the ground state's gap. Unless it is said below, a deep level stays put while those edges move, so its depth changes by that edge's shift.", "The level (+2/0) takes more than one electron at once, but there the charge +1 lies 0.00 eV higher, so near that a negative U isn't shown.", "At a charge of −1, it has 6 S at 2.33 Å, where Sn had 6 S at 2.58 Å. At a charge of 0, with one unpaired electron and 80% of the atoms' spin on one Co, it has 6 S at 2.29 to 2.35 Å, where Sn had 6 S at 2.58 Å. At a charge of +2, with one unpaired electron and 65% of the atoms' spin on one Co, it has 6 S at 2.18 to 2.51 Å, where Sn had 6 S at 2.58 Å, and lies 0.4 Å off the site, and 2 S atoms have moved 0.8 Å towards the defect's site, and two S have formed a bond of 2.10 Å.", "At a charge of 0 the defect can capture an electron from the conduction-band bottom, which frees 1.22 eV. The atoms then move, by 1.5 amu^½ Å in mass-weighted distance, and give 0.24 eV to phonons, so the emission peaks at 0.97 eV. Of that relaxation, 0.14 eV is the correction for the cell's size, mostly for the ions' polarisation beyond it. The motion and its forces are only those within the cell. By the forces that set off that motion, the phonons' mean energy is 30 meV, and so the Huang–Rhys factor is 8.3. That makes the band 0.20 eV wide at half its height in the cold, and 0.28 eV at 300 K. The two states' parabolas cross 0.97 eV up, which is the classical barrier to capture without light. Any error in HSE06's gap passes into these energies. Stiff modes rule the phonons' mean energy, so the Huang–Rhys factor is a lower bound. This isn't the light of a transition within Co's own d or f shells, which wasn't calculated. In our tests in GaN, this method's emission peaks were 0.15 to 0.9 eV too low.", "With the Fermi level less than 0.06 eV below the conduction-band bottom its energy is below zero, so it would form until it had pushed the Fermi level back.", "Another form of this crystal is 4 meV per atom lower, so this one may be unstable to a distortion that this supercell can't hold."]}, "run_times": {"this_property": ["Our DFT code, HSE06 single point (12 atoms, 3×3×3 k-mesh): 15 s on 16 vCPUs (AMD EPYC).", "Our DFT code, HSE06 single point with band energies (12 atoms, 3×3×3 k-mesh, bands at 1 k-point): 16 s on 16 vCPUs (AMD EPYC).", "Our DFT code, r²SCAN single point with band energies (12 atoms, 4×4×4 k-mesh, bands at 4 k-points): 7 s on 4 vCPUs (Intel Xeon 6975P-C).", "Our DFT code, r²SCAN DFPT Γ-point phonons, permittivity and Born charges with their ground state (12 atoms, 4×4×4 k-mesh, further k-points of its own for the field's response): 62 s on 4 vCPUs (Intel Xeon 6975P-C).", "pydefect, finite-size charge corrections, 38 runs: 2 to 4 s each on 4 vCPUs, summing to 88 s.", "Its runs, timed or not, include those on the perfect crystal, and any on an element, but not those behind its hull of competing phases."]}}